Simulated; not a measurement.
{"formula": "ScSbSe3", "space_group": "R3m", "property": "dielectric response", "method": {"name": "r²SCAN perturbation theory for the field, and r²SCAN+rVV10 finite displacements for the vibrations, at 0 K", "program": "dft", "known_error": "In our tests against measurements, in r²SCAN, electronic permittivities over 5, in transition metals' compounds, were typically 16% too high (12 crystals), and static ones from 20 to 40 were 16% off (20, mostly measured at room temperature)."}, "notes": ["In our tests on crystals that have gaps under 1.5 eV and no Pb or Bi, the electronic permittivity was up to 40% off.", "The indices and the reflectance, at normal incidence, hold well below the gap and above the vibrations, and the polarisability is by Clausius and Mossotti's relation. A single permittivity is a mean over directions, and the single index and the reflectance follow from the mean electronic permittivity. The principal indices are listed lowest first, and the birefringence is their spread.", "Tensors have x along a and y in the plane of a and b, and a Born tensor is that of the atom at its site's listed position, with a row for each direction of the field. An element's sites are numbered in the structure's order.", "The listed frequencies are harmonic, at Γ and transverse, with each degenerate set given once. Stability away from Γ wasn't calculated.", "The static permittivity is for a cell that keeps its shape, so it leaves out any part from a piezoelectric strain.", "The values leave out spin–orbit coupling.", "The remaining notes are on the crystal's structure and ground state.", "Without spin–orbit coupling, a narrow gap in r²SCAN+rVV10 of a compound of Sb, Te, Hg or Tl can be too wide as well as too narrow.", "With spin–orbit coupling a gap in r²SCAN+rVV10 is usually too narrow, so it needn't be nearer the real one than the gap without."], "caution": "Some of these results are doubtful; see the notes after them.", "values": {"static_permittivity": 38.5, "electronic_permittivity": 12.2, "ionic_permittivity": 26.3, "refractive_index": 3.49, "principal_refractive_indices": [2.985, 3.715, 3.715], "birefringence": 0.73, "reflectance_below_the_gap": 0.307, "electronic_polarisability_Å3_per_formula_unit": 24.0, "static_permittivity_tensor": [[51.6, 0, 0], [0, 51.6, 0], [0, 0, 12.2]], "electronic_permittivity_tensor": [[13.8, 0, 0], [0, 13.8, 0], [0, 0, 8.91]], "born_charges_e": [{"site": "Sc", "mean": 3.8, "tensor": [[4.61, 0, 0], [0, 4.61, 0], [0, 0, 2.17]]}, {"site": "Sb", "mean": 4.67, "tensor": [[6.09, 0, 0], [0, 6.09, 0], [0, 0, 1.82]]}, {"site": "Se1", "mean": -2.75, "tensor": [[-3.14, 0, 0], [0, -3.14, 0], [0, 0, -1.97]]}, {"site": "Se2", "mean": -3.4, "tensor": [[-3.94, 0, 0], [0, -3.94, 0], [0, 0, -2.32]]}, {"site": "Se3", "mean": -2.31, "tensor": [[-3.61, 0, 0], [0, -3.61, 0], [0, 0, 0.3]]}], "infrared_active_frequencies_cm-1": [55, 94, 108, 143, 166, 208, 221, 273], "permittivity_that_each_adds": [9.57, 0.67, 10.9, 1.51, 0.09, 3.25, 0.08, 0.27], "other_optical_frequencies_cm-1": [], "highest_polar_longitudinal_frequency_cm-1": 286}, "structure": {"cell": {"a": 3.935, "c": 28.501}, "sites": [["Sc", "3a", 0, 0, 0], ["Sb", "3a", 0, 0, 0.2031], ["Se", "3a", 0, 0, 0.38], ["Se", "3a", 0, 0, 0.6077], ["Se", "3a", 0, 0, 0.8157]], "relaxed_in": "r²SCAN+rVV10", "starting_structure": "a calculated one, made by putting other elements into a structure from the Materials Project or the Crystallography Open Database and relaxing it with the learned potential PET-OMat"}, "ground_state": {"method": "r²SCAN+rVV10", "program": "dft", "energy_above_hull_meV_per_atom": 41, "magnetic_order": "none"}, "notes_on_the_results": {"notes": ["The least direct gap is only 1.10 eV in r²SCAN+rVV10, whose gaps are usually too narrow, so the electronic permittivity and the figures that grow with it may be too large. In our tests r²SCAN's ε∞ was 7% above measurement in GaAs, but 29% in Cu₂O, whose band edge has d states.", "Of the 26.3 that the ions add to the mean permittivity, 10.9 comes from the vibration at 108 cm⁻¹ (kinetic energy 80% Se and 13% Sb), 9.57 from that at 55 cm⁻¹ (44% Sb, 44% Se and 12% Sc) and 3.25 from that at 208 cm⁻¹ (69% Sc and 31% Se). The polar vibrations' mean frequency, weighted by what each adds and taken over inverse squares, is 77 cm⁻¹.", "The lowest optical vibration's kinetic energy is 44% Sb, 44% Se and 12% Sc, and the highest one's 79% Sc and 19% Se.", "The remaining notes are on the crystal's structure and ground state.", "Another structure of this formula, one from Alexandria in space group P2_1/m, lies 14 meV per atom below the crystal."]}, "run_times": {"this_property": ["r²SCAN+rVV10 finite-difference Γ-point phonons with their ground state (5 atoms, 242 k-points): 37 s on 4 vCPUs (AMD EPYC 9R45).", "r²SCAN DFPT permittivity and Born charges with their ground state (5 atoms, 242 k-points, further k-points of its own for the field's response): 21 s on 16 vCPUs (AMD EPYC).", "Together these used 8.1 vCPU-minutes."]}}